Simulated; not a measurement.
{"formula": "CuFe2Se4", "space_group": "Fd-3m", "property": "orbital make-up of the electronic states", "method": {"name": "r²SCAN, with Löwdin's projections of the states", "program": "our DFT code", "known_error": "In our tests on 61 crystals, our DFT code and VASP agreed within 0.05 eV on a centre and 1 point on a share nine times in ten, but another choice of orbitals often changes a share by 10 to 60% of itself, and typically moves a centre by 0.1 eV, or by 0.3 for an early metal's d and 0.7 for a metal's p."}, "notes": ["Our DFT code projects the states on free atoms' orbitals, made orthogonal by Löwdin's method, and our own script averages over energy, so counts and shares are approximate.", "A shell's centre is the mean energy of the middle 80% of its filled states, over all its element's atoms, and its marks are the means around their 10% and 90% points. Its count includes its share of the bonds, so a formally empty shell has one too.", "Energies are from the Fermi level, and states are counted down to −12 eV, or −17 for Se 4p. A shell may have gaps between its marks, so its centre is a mean and needn't be a level. Weight in a distant band can pull a mark far out, and the centre too.", "Densities of states are of both spins, and are converged to about 5%, except beside narrow peaks and in dips. Those at the Fermi level are averaged over about 0.1 eV, so beside a steep edge they take in its tail.", "The rest of the states lies in shells that aren't named, such as most elements' outer s, or in no orbital, as between the atoms. Most metals' empty p shells aren't projected on, so their neighbours' counts and shares take in part of that weight.", "These states are calculated without spin–orbit coupling, which would split Se 4p.", "The remaining notes are on the crystal's structure and ground state.", "Without a U, r²SCAN can turn an insulating sulfide or selenide with moments into a metal, as r²SCAN did GaV₄S₈ in our tests, though most such metals had no gap in HSE06 either.", "r²SCAN can give a metal moments that are too large, or that the real one lacks, and can choose the wrong order."], "caution": "The crystal's structure or ground state is in some doubt; see the notes after the results.", "structure": {"origin_choice": 2, "cell": {"a": 10.311}, "sites": [["Cu", "8a", 0.125, 0.125, 0.125], ["Fe", "16d", 0.5, 0.5, 0.5], ["Se", "32e", 0.2574, 0.2574, 0.2574]], "relaxed_in": "r²SCAN", "starting_structure": "a calculated one from the Alexandria database"}, "values": {"filled_shells": {"Cu 3d": {"electrons_per_atom": 9.6, "centre_eV": -2.72, "lower_mark_eV": -4.2, "upper_mark_eV": -1.5}, "Fe 3d": {"electrons_per_atom": 6.4, "centre_eV": -3.56, "lower_mark_eV": -5.2, "upper_mark_eV": -0.8}, "Se 4p": {"electrons_per_atom": 4.7, "centre_eV": -3.54, "lower_mark_eV": -5.8, "upper_mark_eV": -1.0}}, "states_at_the_fermi_level_per_eV_per_atom": 0.69, "mean_states_per_eV_per_atom_in_ranges_from_the_fermi_level": {"−1.5 to 0 eV": 0.55, "−0.3 to 0 eV": 0.68, "0 to 0.3 eV": 0.76, "0 to 1.5 eV": 0.71}, "shares_at_the_fermi_level_percent": {"Fe 3d": 48, "Se 4p": 42, "Cu 3d": 5, "the rest": 4}, "states_at_the_fermi_level_per_eV_per_atom_of_its_element": {"Cu 3d": 0.26, "Fe 3d": 1.17, "Se 4p": 0.5}}, "ground_state": {"method": "r²SCAN", "program": "our DFT code", "energy_above_hull_meV_per_atom": 70, "magnetic_order": "antiferromagnetic", "kind_of_order_is_decided_in_this_method": false}, "notes_on_the_results": {"notes": ["Within 1.5 eV of the Fermi level the density of states, per eV and atom and averaged over about 0.1 eV, is highest (1.32) at +1.00 eV. It stays above half of that from +0.68 to +1.13 eV. Within 1.5 eV of the Fermi level it is lowest (0.23) at +1.30 eV.", "The remaining notes are on the crystal's structure and ground state.", "The magnetic order is undecided, since the lowest states are too close to rank with confidence.", "In its magnetic order, a distortion strains the crystal by up to 0.2%, which is averaged out in the structure that is given."]}, "run_times": {"this_property": ["Our DFT code, r²SCAN single point with density of states (14 atoms, 7×7×7 k-mesh, 13×13×13 k-mesh for the density of states, spin-polarised): 90 s on 16 vCPUs (AMD EPYC)."]}}